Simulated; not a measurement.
{"formula": "HfFe2Pd8", "space_group": "C2/m", "property": "electric field gradients and quadrupole couplings", "method": {"name": "r²SCAN", "program": "our DFT code", "known_error": "In our tests on 74 crystals, none a known magnet or with a U, 83 quadrupole couplings lay typically 10% from the measured ones, but small ones can be far off, and in four salts with nearly degenerate d orbitals Fe's Mössbauer splittings were mostly 1.6 to 3 times too large."}, "notes": ["The gradients are for atoms at rest. Vzz is the tensor's principal value of largest size. A coupling is the size of eQVzz/h, for the isotope's tabulated quadrupole moment Q (Stone, IAEA, INDC(NDS)-0833, 2021). A site's number counts its element's sites in the structure's order.", "Spin–orbit coupling is left out, which can move the gradients at and beside Hf. In our tests it moved some heavy elements' by next to nothing, and Bi's in Bi₂Se₃ by over half.", "The gradients are those of the magnetic state, whose order, uneven filling of the orbitals or slight distortion can give a site a gradient or an asymmetry that the structure's symmetry forbids. Where it makes a site's atoms differ, the largest is given. An NQR line leaves out the hyperfine field of that order, which would split it.", "The remaining notes are on the crystal's structure and ground state.", "r²SCAN puts the magnetic metals Cr, Fe and Co too low in energy beside many of their compounds, so one that has been made can seem unstable, most of all where that element is among its competing phases.", "r²SCAN can give a metal moments that are too large, or that the real one lacks, and can choose the wrong order."], "caution": "Some of these results are doubtful; see the notes after them.", "values": {"sites": {"Hf": {"Vzz_1e21_V_per_m2": -3.3, "asymmetry": 0.65, "Vzz_axis": "towards a neighbouring Pd", "isotope": "177Hf", "quadrupole_coupling_size_MHz": 269, "highest_NQR_line_MHz": 55.0}, "Fe": {"Vzz_1e21_V_per_m2": 1.34, "asymmetry": 0.13}, "Pd1": {"Vzz_1e21_V_per_m2": 3.2, "asymmetry": 0.25, "isotope": "105Pd", "quadrupole_coupling_size_MHz": 51.1, "highest_NQR_line_MHz": 15.1}, "Pd2": {"Vzz_1e21_V_per_m2": -3.21, "asymmetry": 0.97, "isotope": "105Pd", "quadrupole_coupling_size_MHz": 51.2, "highest_NQR_line_MHz": 13.6}, "Pd3": {"Vzz_1e21_V_per_m2": -7.76, "asymmetry": 0.62, "isotope": "105Pd", "quadrupole_coupling_size_MHz": 124, "highest_NQR_line_MHz": 34.9}, "Pd4": {"Vzz_1e21_V_per_m2": -4.83, "asymmetry": 0.58, "isotope": "105Pd", "quadrupole_coupling_size_MHz": 77.2, "highest_NQR_line_MHz": 21.9}}}, "structure": {"cell": {"a": 13.867, "b": 3.981, "c": 6.258, "beta": 107.85}, "sites": [["Hf", "2a", 0, 0, 0], ["Fe", "4i", 0.2776, 0, 0.3493], ["Pd", "4i", 0.1037, 0, 0.4616], ["Pd", "4i", 0.1819, 0, 0.9204], ["Pd", "4i", 0.3554, 0, 0.7998], ["Pd", "4i", 0.4563, 0, 0.2724]], "relaxed_in": "r²SCAN", "starting_structure": "a calculated one from the Alexandria database"}, "ground_state": {"method": "r²SCAN", "program": "our DFT code", "energy_above_hull_meV_per_atom": 49, "magnetic_order": "ferromagnetic"}, "notes_on_the_results": {"notes": ["The gradient at Pd1, Pd2, Pd3 and Pd4 is what is left of large parts that cancel. In our repeats of gradients over 0.3 × 10²¹ V/m² that passed our other checks, our DFT code's and VASP's sizes differed by over a quarter at 3 of 36 sites of Pd and 12 of 55 of Pt.", "At Fe, Pd1, Pd2, Pd3 and Pd4, a coarser mesh of k-points may change the gradient by up to a quarter, or by 0.04 × 10²¹ V/m² where it is small.", "Where the asymmetry is near 1, Vzz's sign and axis say little."]}, "run_times": {"this_property": ["Our DFT code, r²SCAN single point with electric field gradients, 2 runs (11 atoms, spin-polarised): 47 s (600 k-points) and 2.3 min (1,250 k-points) on 16 vCPUs."]}}